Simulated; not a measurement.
{"formula": "LaY2Ni6", "space_group": "P6/mmm", "property": "altermagnetism and spin splitting", "method": {"name": "r²SCAN", "program": "dft", "known_error": "Its classing of a given order agreed with a second analysis for all 137 antiferromagnets in our tests, so it is as sure as the calculated order and structure."}, "caution": "The crystal's structure or ground state is in some doubt; see the notes after the results.", "values": {"is_altermagnet": false, "largest_spin_moment_within_a_sphere_μB": 0.41}, "structure": {"cell": {"a": 6.889, "c": 3.884}, "sites": [["La", "1a", 0, 0, 0], ["Y", "2c", "1/3", "2/3", 0], ["Ni", "6k", 0.3359, 0, 0.5]], "relaxed_in": "r²SCAN", "starting_structure": "a calculated one from the Alexandria database"}, "ground_state": {"method": "r²SCAN", "program": "dft", "energy_above_hull_meV_per_atom": 35, "magnetic_order": "antiferromagnetic"}, "notes_on_the_results": {"notes": ["In the calculated order, spins are parallel out to 2.31 Å, and opposed in all of the Ni–Ni pairs at 3.88 Å and in none at 3.96 Å. The real crystal's pattern can be another.", "It isn't an altermagnet, since a translation takes one spin's atoms to the other's, which makes the two spins' bands the same at every k-point. None of the orders that were searched is one.", "The remaining notes are on the crystal's structure and ground state.", "DFT often gives a metal weak moments that the real one lacks, so this one's may not be real."]}}